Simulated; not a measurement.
{"about": "The threshold displacement energy is the least kinetic energy that one atom of a crystal has to be given for a defect to be left behind. It decides which ions and electrons damage the crystal in plasma etching, ion implantation and electron microscopy, and it depends strongly on the direction of the kick.", "case": "S, bonded to 3 W, in WS2 (2H structure), kicked in one direction (about 3° off the line of one of its bonds, towards that neighbour, 3° from pointing at a bonded neighbour)", "series": ["Displacing S, bonded to 3 W, in WS2 (2H structure), as the kick's direction (indexed in hexagonal axes) changes", "Displacing an atom X, bonded to 3 A, in crystals AX2 of the 2H structure, with the kick's direction fixed (about 3° off the line of one of its bonds, towards that neighbour, 3° from pointing at a bonded neighbour), as the crystal changes"], "method": "Born–Oppenheimer molecular dynamics in r²SCAN, in VASP (plane waves to 300 eV, the PAW files W_sv, S, the Γ point alone, no spin, and Gaussian smearing of 0.1 eV), in a cell of 150 atoms at the lattice constants of r²SCAN+rVV10. One atom of the relaxed crystal is given the kick, and our own velocity Verlet integrator moves the atoms on VASP's forces. Friction on the half of the atoms that lie farthest from the kick stands in for the rest of the crystal. A trajectory ends once every atom is back on a site of its own element, though not necessarily its first one, or once the damage has stopped changing. What is left is then relaxed, and counts as damage if an atom is still out of place and the cell lies over 0.5 eV above the perfect one. The kick is raised in strides of 20%, or more while no atom gets far, and the first stride that leaves damage is halved. Where an atom first went over 1.8 bonds and came back, at under two thirds of the threshold, the kicks 9.5% on either side are tried too. This is the bulk crystal, in which the next layer stops an atom that would leave a monolayer.", "limits": "The nuclei are classical and start at rest, with no thermal or zero-point motion, which would blur the threshold. The electrons stay in their lowest state without spin, so excited states and doping play no part. The cell as a whole is neutral, though a vacancy and an interstitial in it can take opposite charges. Damage counts as lasting if it's still there at the end, however small the barrier to its healing, so much of it may not survive at room temperature. A stronger kick doesn't always leave more damage, and a narrow window of damage can be missed between the kicks that were tried, or below them.", "tests_of_the_method": "The cell's size, the friction and the rules for ending a trajectory were tested without DFT, on 180 thresholds in eight classical models of Si, diamond, SiC, GaN, CdTe, quartz and MgO, against longer runs in cells of about 4,000 atoms with no friction, and with the damage relaxed in both. Of the thresholds for any damage, 60% were the same and 86% within 20%, but 8% differed by over a factor of 1.5, and those for a vacancy and an interstitial did about as well. In the same models a search in steps of 9.5% found a lower window of damage in a tenth of the cases, a median 30% lower. The PAW files' errors at short range are from two free atoms' energy in r²SCAN, in VASP at 400 eV, less that with all electrons, in PySCF. Of 24 relaxed vacancy–interstitial pairs that were drawn at random (in Al2O3, AlN, GaAs, Ge, MgO, Si3N4, SiC, SiGe, SiO2), and run for 0.5 ps at about 250 K, 24 lasted. ", "lab_check": "In crystals of this sort these thresholds haven't been checked against measurements. In oxides, the same method's least thresholds for O came out 60% and 72% under two measured ones.", "crystal_in_r²SCAN": {"name": "WS2 (2H structure)", "axes_in_which_directions_are_indexed_Å": {"a": [3.173, 0.0, 0.0], "b": [-1.587, 2.748, 0.0], "c": [0.0, 0.0, 12.453]}, "volume_per_atom_Å³": 18.1, "masses_Da": {"W": 183.84, "S": 32.06}, "shortest_distance_between_the_supercell's_images_Å": 15.0, "the_struck_atom's_bonds_Å": {"W": [2.41, 2.41, 2.41]}, "note": "The cell, and so its axes and volume, are r²SCAN+rVV10's.", "the_struck_atom's_Bader_charge": -0.68, "mean_Bader_charges": {"W": 1.37, "S": -0.68}}, "direction": {"name": "about 3° off the line of one of its bonds, towards that neighbour, 3° from pointing at a bonded neighbour", "unit_vector": [-0.626, -0.371, 0.686], "atoms_near_its_line": [{"element": "W", "ahead_Å": 0.39, "aside_Å": 2.37}, {"element": "W", "ahead_Å": 0.42, "aside_Å": 2.37}, {"element": "S", "ahead_Å": 2.14, "aside_Å": 2.27}, {"element": "W", "ahead_Å": 2.4, "aside_Å": 0.12}, {"element": "S", "ahead_Å": 4.13, "aside_Å": 1.67}, {"element": "S", "ahead_Å": 4.15, "aside_Å": 1.6}]}, "threshold_displacement_energy_in_r²SCAN": {"for_any_lasting_damage": {"eV": 16.4, "between_eV": [15.7, 17.2]}, "for_a_vacancy_and_an_interstitial": {"eV": 16.4, "between_eV": [15.7, 17.2]}, "about": "Each is the middle of the two kicks that it lies between. The second needs an empty site: one that is left over when as many sites as possible are each given an atom of their own, within 0.8 of their shortest bond, or 0.65 for an atom of another element that has a nearer site. The second is usually sought up to three times the first, or 153 eV. The first also counts switched bonds and swapped atoms, if they cost over 0.5 eV. Either counts damage among any of the crystal's elements, and not only the struck one."}, "kicks_tried_in_r²SCAN": [{"kick_eV": 6.91, "outcome": "no damage: the crystal healed", "farthest_move_of_the_struck_atom_Å": 1.13, "most_kinetic_energy_of_another_atom_eV": 2.3, "fs": 155, "steps": 49, "drift_in_energy_as_percent_of_the_kick": 0.5}, {"kick_eV": 9.95, "outcome": "no damage: the crystal healed", "farthest_move_of_the_struck_atom_Å": 1.55, "most_kinetic_energy_of_another_atom_eV": 3.5, "fs": 329, "steps": 110, "drift_in_energy_as_percent_of_the_kick": 1.4}, {"kick_eV": 14.3, "outcome": "no damage: the crystal healed", "farthest_move_of_the_struck_atom_Å": 2.3, "most_kinetic_energy_of_another_atom_eV": 5.2, "fs": 321, "steps": 106, "drift_in_energy_as_percent_of_the_kick": 0.3}, {"kick_eV": 15.7, "outcome": "no damage: the crystal healed", "farthest_move_of_the_struck_atom_Å": 2.58, "most_kinetic_energy_of_another_atom_eV": 5.8, "fs": 344, "steps": 112, "drift_in_energy_as_percent_of_the_kick": -1.1}, {"kick_eV": 17.2, "outcome": "damage (empty sites: 1 S; atoms between sites or sharing one: 1 S)", "farthest_move_of_the_struck_atom_Å": 6.18, "most_kinetic_energy_of_another_atom_eV": 6.5, "stored_energy_eV": 6.59, "fs": 992, "steps": 214, "drift_in_energy_as_percent_of_the_kick": 0.7}], "course_of_the_weakest_damaging_kick_in_r²SCAN": {"kick_eV": 17.2, "columns": ["fs", "the struck atom's distance from its site, Å", "its kinetic energy, eV", "the cell's potential energy, eV"], "rows": [[4.48, 0.45, 14.72, 2.44], [5.68, 0.56, 12.77, 4.35], [8.42, 0.77, 6.04, 10.8], [11.9, 0.88, 0.04, 15.06], [17.38, 0.67, 6.9, 4.01], [26.62, 0.1, 9.47, 1.9], [39.31, 0.91, 6.69, 6.26], [58.34, 1.9, 2.87, 11.25], [87.39, 2.75, 0.69, 13.68], [135.16, 3.31, 0.76, 14.56], [201.01, 4.7, 0.44, 13.29], [296.56, 4.83, 0.05, 13.21], [445.18, 5.3, 0.16, 11.27], [662.82, 5.64, 0.09, 10.24], [991.93, 5.05, 0.01, 9.1]], "highest_potential_energy": {"eV": 15.06, "as_percent_of_the_kick": 88, "fs": 11.9, "the_struck_atom's_distance_from_its_site_Å": 0.88}, "most_kinetic_energy_of_another_atom": {"element": "W", "eV": 6.47, "fs": 20.7}, "closest_approaches_Å": {"S–S": 1.76, "S–W": 1.58, "W–W": 2.54}, "error_of_the_PAW_files_for_two_free_atoms_that_close_as_percent_of_the_kick": {"S–S": -0.7, "S–W": -1.2}}, "what_it_leaves_in_r²SCAN": {"kick_eV": 17.2, "the_struck_atom_ends": "between sites, 5.2 Å from its start", "empty_sites": [{"element": "S", "from_the_struck_atom's_site_Å": 0.0}], "atoms_out_of_place": 1, "those_atoms": [{"atom": "the struck S (number 2)", "moved_Å": 5.16, "nearest_site": "S", "from_that_site_Å": 1.45, "from_the_nearest_empty_site_or_its_periodic_image_Å": 5.16, "neighbours_Å": [["S", 1.89], ["S", 2.43]]}], "atoms_that_took_a_like_atom's_site": 0, "stored_energy_eV": 6.59, "stored_as_percent_of_the_kick": 38}, "energies_by_method": {"about": "Single points in VASP, without spin, on the r²SCAN structures from the kick of 17.2 eV, each less the perfect cell's energy in the same method. They show how far the methods agree on the energies behind the threshold, and aren't thresholds themselves.", "potential_energy_of_its_highest_frame": {"r²SCAN": {"eV": 15.06}, "PBEsol": {"eV": 14.76, "percent_over_r²SCAN": -2.0}, "RPBE": {"eV": 15.19, "percent_over_r²SCAN": 0.9}, "HSE06": {"eV": 15.0, "percent_over_r²SCAN": -0.4}, "with_other_settings": {"r²SCAN on four k-points": {"eV": 15.06, "percent_over_r²SCAN": 0.0}, "r²SCAN at 500 eV, with the PAW files W_sv_GW, S_h": {"eV": 15.22, "percent_over_r²SCAN": 1.1}}, "the_methods_agree_on_its_sign": true}, "energy_stored_in_the_relaxed_damage": {"r²SCAN": {"eV": 6.59}, "PBEsol": {"eV": 6.1, "percent_over_r²SCAN": -7.4}, "RPBE": {"eV": 6.42, "percent_over_r²SCAN": -2.5}, "HSE06": {"eV": 6.66, "percent_over_r²SCAN": 1.0}, "with_other_settings": {"r²SCAN on four k-points": {"eV": 6.59, "percent_over_r²SCAN": 0.0}, "r²SCAN at 500 eV, with the PAW files W_sv_GW, S_h": {"eV": 6.6, "percent_over_r²SCAN": 0.1}}, "the_methods_agree_on_its_sign": true}, "spin": "In r²SCAN, a start from parallel moments on the atoms around the damage finds no lower state with spin."}, "projectiles_from_r²SCAN's_threshold_for_any_damage": {"about": "The least energy with which each could hand a free atom of this element 16.4 eV, in one head-on collision. These aren't a real ion's thresholds: it loses energy on its way in and pushes on several atoms at once, but in a compound can hand on more by way of another element's atom.", "ions_eV": {"H": 139.0, "He": 41.6, "B": 21.7, "F": 17.5, "Ar": 16.6, "As": 19.5, "Xe": 26.0}, "electron_keV": 200.0}, "structures": {"about": "Lengths are in Å, positions are Cartesian, and atoms are counted from 0.", "primitive_cell": {"symbols": ["W", "W", "S", "S", "S", "S"], "cell": [[3.1731, 0.0, 0.0], [-1.5865, 2.748, 0.0], [0.0, 0.0, 12.4532]], "positions": [[0.0, 1.832, 3.1133], [1.5865, 0.916, 9.3399], [0.0, 1.832, 7.7764], [1.5865, 0.916, 4.6768], [1.5865, 0.916, 1.5498], [0.0, 1.832, 10.9034]]}, "struck_atom_of_the_primitive_cell": 2, "supercell_in_primitive_vectors": [[3, 2, -1], [2, 3, 1], [5, 0, 0]], "struck_atom_of_the_supercell": {"number": 2, "starts_at": [0.0, 1.832, 7.779]}, "supercell_after_the_kick_of_17.2_eV": {"symbols": ["W", "W", "S", "S", "S", "S", "W", "W", "S", "S", "S", "S", "W", "W", "S", "S", "S", "S", "W", "W", "S", "S", "S", "S", "W", "W", "S", "S", "S", "S", "W", "W", "S", "S", "S", "S", "W", "W", "S", "S", "S", "S", "W", "W", "S", "S", "S", "S", "W", "W", "S", "S", "S", "S", "W", "W", "S", "S", "S", "S", "W", "W", "S", "S", "S", "S", "W", "W", "S", "S", "S", "S", "W", "W", "S", "S", "S", "S", "W", "W", "S", "S", "S", "S", "W", "W", "S", "S", "S", "S", "W", "W", "S", "S", "S", "S", "W", "W", "S", "S", "S", "S", "W", "W", "S", "S", "S", "S", "W", "W", "S", "S", "S", "S", "W", "W", "S", "S", "S", "S", "W", "W", "S", "S", "S", "S", "W", "W", "S", "S", "S", "S", "W", "W", "S", "S", "S", "S", "W", "W", "S", "S", "S", "S", "W", "W", "S", "S", "S", "S"], "cell": [[6.3462, 5.4959, -12.4532], [1.5865, 8.2439, 12.4532], [15.8654, 0.0, 0.0]], "positions": [[0.0, 1.83, 3.05], [1.52, 0.93, 9.51], [4.31, 4.32, 6.42], [1.61, 0.94, 4.6], [1.55, 0.88, 1.47], [-0.04, 1.81, 11.08], [3.17, 1.8, 2.97], [4.73, 0.9, 9.46], [3.08, 1.88, 7.99], [4.75, 0.96, 4.59], [4.78, 0.88, 1.46], [3.14, 1.71, 11.11], [1.56, 4.59, 2.96], [3.08, 3.6, 9.67], [1.59, 4.46, 7.99], [3.13, 3.64, 4.4], [3.16, 3.66, 1.39], [1.47, 4.61, 11.11], [6.35, 1.83, 3.02], [7.92, 0.9, 9.39], [6.3, 1.87, 7.91], [7.91, 0.94, 4.63], [7.97, 0.89, 1.51], [6.36, 1.74, 11.03], [4.77, 4.59, 2.94], [6.39, 3.62, 9.57], [4.71, 4.54, 8.26], [6.35, 3.67, 4.52], [6.39, 3.65, 1.43], [4.77, 4.58, 11.13], [3.17, 7.33, 3.02], [4.75, 6.47, 9.56], [3.19, 7.26, 7.9], [4.77, 6.41, 4.53], [4.76, 6.45, 1.44], [3.11, 7.38, 11.03], [9.52, 1.83, 3.09], [11.12, 0.91, 9.35], [9.51, 1.84, 7.82], [11.1, 0.93, 4.67], [11.12, 0.91, 1.55], [9.54, 1.81, 10.93], [7.95, 4.58, 3.02], [9.52, 3.66, 9.4], [7.88, 4.56, 7.9], [9.5, 3.67, 4.64], [9.56, 3.65, 1.51], [8.01, 4.59, 11.03], [6.35, 7.34, 3.03], [7.93, 6.4, 9.43], [6.3, 7.28, 7.9], [7.91, 6.4, 4.61], [7.96, 6.43, 1.5], [6.4, 7.38, 11.02], [4.76, 10.08, 3.1], [6.35, 9.16, 9.39], [4.76, 10.06, 7.82], [6.34, 9.14, 4.64], [6.35, 9.2, 1.52], [4.75, 10.1, 10.93], [12.69, 1.83, 3.11], [14.34, 0.95, 9.44], [12.78, 1.83, 7.83], [14.3, 0.93, 4.65], [14.26, 0.9, 1.53], [12.69, 1.8, 10.95], [11.11, 4.58, 3.1], [12.71, 3.64, 9.39], [11.11, 4.55, 7.82], [12.7, 3.67, 4.66], [12.68, 3.66, 1.54], [11.12, 4.58, 10.93], [9.52, 7.33, 3.09], [11.11, 6.4, 9.36], [9.49, 7.3, 7.82], [11.1, 6.41, 4.67], [11.12, 6.41, 1.55], [9.55, 7.34, 10.93], [7.93, 10.08, 3.11], [9.52, 9.16, 9.35], [7.92, 10.09, 7.81], [9.51, 9.15, 4.67], [9.53, 9.17, 1.55], [7.95, 10.08, 10.93], [6.35, 12.83, 3.11], [7.92, 11.93, 9.39], [6.39, 12.9, 7.83], [7.94, 11.92, 4.67], [7.92, 11.91, 1.55], [6.33, 12.83, 10.94], [14.27, 4.58, 3.08], [15.85, 3.59, 9.51], [14.34, 4.48, 7.86], [15.89, 3.67, 4.6], [15.81, 3.65, 1.47], [14.25, 4.58, 10.98], [12.69, 7.33, 3.11], [14.28, 6.39, 9.37], [12.7, 7.29, 7.78], [14.29, 6.4, 4.65], [14.26, 6.42, 1.54], [12.69, 7.33, 10.91], [11.11, 10.08, 3.12], [12.69, 9.15, 9.33], [11.09, 10.09, 7.78], [12.69, 9.16, 4.68], [12.69, 9.16, 1.56], [11.11, 10.06, 10.9], [9.52, 12.82, 3.09], [11.09, 11.91, 9.37], [9.47, 12.92, 7.86], [11.11, 11.93, 4.66], [11.11, 11.89, 1.54], [9.51, 12.79, 10.97], [15.87, 7.33, 3.08], [17.43, 6.39, 9.46], [15.89, 7.28, 7.83], [17.47, 6.38, 4.59], [17.43, 6.45, 1.46], [15.82, 7.35, 10.94], [14.28, 10.08, 3.12], [15.86, 9.15, 9.35], [14.28, 10.07, 7.77], [15.87, 9.15, 4.66], [15.86, 9.18, 1.54], [14.27, 10.06, 10.9], [12.7, 12.83, 3.08], [14.27, 11.9, 9.35], [12.67, 12.87, 7.83], [14.27, 11.92, 4.66], [14.29, 11.89, 1.55], [12.69, 12.77, 10.94], [17.45, 10.08, 3.1], [19.02, 9.15, 9.39], [17.46, 10.05, 7.79], [19.04, 9.13, 4.64], [19.03, 9.2, 1.52], [17.43, 10.09, 10.91], [15.87, 12.82, 3.1], [17.45, 11.9, 9.34], [15.85, 12.84, 7.79], [17.45, 11.91, 4.67], [17.46, 11.91, 1.55], [15.87, 12.79, 10.91], [19.04, 12.83, 3.12], [20.63, 11.92, 9.35], [19.04, 12.82, 7.78], [20.63, 11.9, 4.67], [20.62, 11.92, 1.55], [19.03, 12.82, 10.9]]}}, "run_times": ["r²SCAN+rVV10 relaxation of the crystal's own cell in VASP (6 atoms): 355 s on 16 vCPUs (AMD EPYC).", "r²SCAN relaxation in VASP (150 atoms): 372 s on 32 vCPUs (AMD EPYC).", "a leg of a r²SCAN trajectory in VASP, 6 runs (150 atoms): 832 to 7,263 s each on 32 vCPUs (AMD EPYC, Intel Xeon).", "r²SCAN relaxation after a trajectory, in VASP (150 atoms): 472 s on 32 vCPUs (Intel Xeon).", "single points in VASP (r²SCAN, PBEsol, RPBE), 3 runs (150 atoms): 220 to 254 s each on 32 vCPUs (AMD EPYC).", "single point in VASP (r²SCAN), 7 runs (150 atoms): 277 to 930 s each on 32 vCPUs (AMD EPYC, Intel Xeon).", "single points in VASP (r²SCAN, HSE06), 3 runs (150 atoms): 2,255 to 2,917 s each on 32 vCPUs (AMD EPYC).", "r²SCAN single point in VASP, with Bader's charges by critic2 (150 atoms): 208 s on 32 vCPUs (Intel Xeon)."]}